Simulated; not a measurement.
{"formula": "Rb2Sb2OF10", "space_group": "P2_1/c", "property": "Bader charges", "method": {"name": "r²SCAN, with Bader's analysis of the density", "program": "our DFT code", "known_error": "In our tests on over 100 crystals, our DFT code's and VASP's mean charges of an element differed by 0.01 e in the median, and by about 0.3 e at most, in perchlorates, where our DFT code's match a calculation with all the electrons."}, "notes": ["A Bader charge is not an oxidation state: in a salt it's usually smaller, and in an alloy it also counts how the atoms share the space.", "Our own script averages the atoms' charges, and gives any maximum of the density on a bond between two like atoms of a non-metal or metalloid to those atoms.", "The values leave out spin–orbit coupling.", "The remaining notes are on the crystal's structure and ground state.", "The gap of a halide in r²SCAN is typically 25 to 35% too narrow, by our tests."], "values": {"mean_charges_e": {"Rb": 0.94, "Sb": 3.35, "O": -1.26, "F": -0.73}, "mean_basin_volumes_Å3": {"Rb": 26.2, "Sb": 8.3, "O": 16.4, "F": 16.2}}, "structure": {"cell": {"a": 7.993, "b": 15.183, "c": 10.815, "beta": 129.81}, "sites": [["Rb", "4e", 0.0393, 0.0438, 0.3334], ["Rb", "4e", 0.286, 0.1822, 0.0398], ["Sb", "4e", 0.1619, 0.7411, 0.9426], ["Sb", "4e", 0.4297, 0.5733, 0.6889], ["O", "4e", 0.1985, 0.6578, 0.5656], ["F", "4e", 0.0144, 0.682, 0.0043], ["F", "4e", 0.1111, 0.2107, 0.2391], ["F", "4e", 0.0987, 0.6416, 0.8115], ["F", "4e", 0.2611, 0.5017, 0.717], ["F", "4e", 0.287, 0.7022, 0.3612], ["F", "4e", 0.3155, 0.5044, 0.5014], ["F", "4e", 0.3413, 0.512, 0.1867], ["F", "4e", 0.381, 0.1333, 0.8319], ["F", "4e", 0.44, 0.1323, 0.6124], ["F", "4e", 0.4296, 0.6888, 0.1145]], "relaxed_in": "r²SCAN", "starting_structure": "a calculated one from the Materials Project"}, "ground_state": {"method": "r²SCAN", "program": "our DFT code", "energy_above_hull_meV_per_atom": 0, "magnetic_order": "none"}, "run_times": {"this_property": ["Our DFT code, r²SCAN single point with Bader charges (60 atoms, 48 k-points): 56 s on 16 vCPUs (AMD EPYC)."]}}